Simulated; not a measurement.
{"formula": "Ba2InSn2", "space_group": "C2/m", "property": "optical response and colour of a metal", "method": {"name": "r²SCAN", "program": "dft", "known_error": "In our tests on 21 metals, its reflectance near 633 nm missed the measured one by 4 percentage points in the median, but by 19 to 28 in copper, TiN and AuAl₂, and in an earlier test by 38 in VN."}, "notes": ["The spectrum is that of independent particles, without local fields or spin–orbit coupling. The free electrons' damping isn't calculated, but taken as 0.1 eV. The transitions between bands are smeared by 0.1 eV, and their lifetimes, which would smooth peaks and dips, are left out.", "A reflectance is a flat surface's at normal incidence, and the colour is that of its mirror reflection in daylight. They and ε are means over polarisations. The film is free-standing and has that mean ε, and the sunlight is AM1.5G. The sphere is far smaller than the wavelength, and a value for a range is a mean over photon energy."], "caution": "Some of these results are doubtful; see the notes after them.", "structure": {"cell": {"a": 13.126, "b": 5.087, "c": 12.117, "beta": 117.13}, "sites": [["Ba", "4i", 0.0015, 0, 0.1657], ["Ba", "4i", 0.1801, 0, 0.6069], ["In", "4i", 0.3029, 0, 0.1523], ["Sn", "4i", 0.3377, 0, 0.9252], ["Sn", "4i", 0.4737, 0, 0.6095]], "relaxed_in": "r²SCAN", "starting_structure": "a calculated one from the Alexandria database"}, "values": {"unscreened_plasma_energy_of_free_electrons_eV": null, "polarisation_of_plasmon_and_onset": "none, as they are those of the mean ε", "lowest_plasmon_eV": null, "interband_onset_eV": null, "reflectance_percent": {"450 nm": 54, "550 nm": 52, "633 nm": 49, "650 nm": 49}, "permittivity_at_633_nm": {"ε1": 10, "ε2": 20}, "interband_ε2": {"0.5 eV": 21, "0.75 eV": 19, "1 eV": 15, "1.25 eV": 16, "1.5 eV": 18, "2 eV": 20, "3 eV": 16, "5 eV": 4.9}, "colour_CIELAB": {"L*": 77, "a*": 0, "b*": -2, "C*": 2}, "sunlight_absorbed_by_an_opaque_piece_percent": 51, "daylight_through_a_10_nm_film_percent": 21, "width_of_hyperbolic_range_eV": 0.0, "absorption_of_a_small_sphere_in_water_um2_per_um3": {"400 to 700 nm": 12, "700 to 1350 nm": 3.9}, "mean_interband_ε2_from_800_to_2500_nm": 18}, "ground_state": {"method": "r²SCAN", "program": "dft", "energy_above_hull_meV_per_atom": 34, "magnetic_order": "none"}, "notes_on_the_results": {"notes": ["In this method it is a semimetal, whose few free carriers depend on how the Fermi level is smeared. Their plasma energy comes out about 1.2 eV (1.6 along b, 1.1 at 5° from c and 1.0 nearly perpendicular to the bc plane), which is too rough to count as a value, and the plasmon gets none either.", "Up to 8 eV, the mean ε₂ of the transitions between bands has a local peak of 22 at 2.2 eV. It is already over 1 at 0.3 eV, the lowest energy that is looked at, so no onset is given.", "At 633 nm, depending on the polarisation, the reflectance runs from 47 to 53%, a contrast of 6 points.", "The absorption of a small sphere of it in water has no strong, clear peak between 0.5 and 5 eV, but rises to 111 μm² per μm³ by 5 eV. The sphere's plasmon needs ε₁ near −3.5 and a small ε₂.", "From 2.25 eV to 2.88 eV, ε₁ is negative for one polarisation and positive for another. But to count as hyperbolic it has to be larger in size than ε₂ in both, and no such range is 0.05 eV wide. Within that stretch it comes nearest at 2.72 eV, where ε is −2.7 + 17i at 43° from c and 3.3 + 20i at 16° from a."]}, "run_times": {"this_property": ["r²SCAN single point with independent-particle optics (10 atoms, 200 k-points, 100-point k-mesh for the optics, 177 bands, k·p interpolation between the k-points): 52 s on 16 vCPUs (AMD EPYC)."]}}